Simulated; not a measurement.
{"series": "recombinative desorption, as the crystal changes (reaction: H* + H* → H₂(g); face: (001)-2×1; cover of the other sites: none; site: neighbouring atoms of two dimers in one row; a guest atom: with one As atom as the first atom's partner in its dimer)", "what_changes": "the crystal", "about": "These values are gathered from the members' own records, and the series may have further members that aren't given here. A pair of members is compared in the methods that have both. The methods disagree on it if two put it in opposite orders, each by more than any stated margin, and it's otherwise too close to tell if one is within that margin. Signs are counted likewise. A percentage is null where the mean size is within the margin. Agreement between methods doesn't show that they're right.", "quantities": [{"quantity": "the barrier from the lowest earlier minimum on the surface to the saddle, in eV", "methods_and_checks": ["Plane-wave PAW DFT on slabs in the DFT code, with no zero-point terms. A learned potential proposed the structures, r²SCAN+rVV10 converged them, and any other method is a single point on those. This sort of step missed our check against measurements. Against 6 measured barriers to the desorption of H₂ from Si, Ge and diamond, and of HCl and HBr from Ge, with zero-point terms added and the lowest of our mechanisms for each, r²SCAN+rVV10 was off by 0.33 eV on average (15% of their mean size), and too high in 4. On the same structures the error was 0.34 eV (15%) in HSE06-D3(BJ), 0.43 eV (19%) in rev-vdW-DF2, 0.49 eV (21%) in RPBE. Of 8 differences over 0.3 eV between those cases, r²SCAN+rVV10 had the right sign in 8, and was off by 0.63 eV (39%) on average. Most of the references rest on desorption peaks with an assumed prefactor, and are uncertain by about 15%. The largest misses, on diamond, are each for one mechanism. RPBE has no dispersion term, so can put a state that dispersion binds, as it does a large adsorbed molecule, far too high. The methods' agreement is therefore also counted without it."], "members": [{"member": "Ge, at neighbouring atoms of two dimers in one row (Ge–H and Ge–H)", "r²SCAN+rVV10": 1.63, "HSE06-D3(BJ)": 1.7, "rev-vdW-DF2": 1.32, "RPBE": 1.38}, {"member": "Si, at neighbouring atoms of two dimers in one row (Si–H and Si–H)", "note": "Its own record lists a doubt. In one of its states a bare dimer is flat, and the methods disagree on what that costs.", "r²SCAN+rVV10": 2.27, "HSE06-D3(BJ)": 2.23, "rev-vdW-DF2": 2.0, "RPBE": 2.05}], "agreement": {"margin": 0.03, "all methods but RPBE": {"on_each_member's_sign": {"agree": 2, "disagree": 0}, "on_each_pair's_order": {"agree": 1, "disagree": 0}}, "all methods": {"on_each_member's_sign": {"agree": 2, "disagree": 0}, "on_each_pair's_order": {"agree": 1, "disagree": 0}}, "HSE06-D3(BJ) against r²SCAN+rVV10": {"on_each_member's_sign": {"agree": 2, "disagree": 0}, "on_each_pair's_order": {"agree": 1, "disagree": 0}, "mean_difference": 0.015, "mean_absolute_difference_as_percent_of_the_mean_size": 2.8, "mean_absolute_difference_in_changes_between_members_as_percent_of_their_mean_size": 17.2}, "rev-vdW-DF2 against r²SCAN+rVV10": {"on_each_member's_sign": {"agree": 2, "disagree": 0}, "on_each_pair's_order": {"agree": 1, "disagree": 0}, "mean_difference": -0.29, "mean_absolute_difference_as_percent_of_the_mean_size": 14.9, "mean_absolute_difference_in_changes_between_members_as_percent_of_their_mean_size": 6.2}, "RPBE against r²SCAN+rVV10": {"on_each_member's_sign": {"agree": 2, "disagree": 0}, "on_each_pair's_order": {"agree": 1, "disagree": 0}, "mean_difference": -0.235, "mean_absolute_difference_as_percent_of_the_mean_size": 12.1, "mean_absolute_difference_in_changes_between_members_as_percent_of_their_mean_size": 4.7}}}, {"quantity": "the largest rise on the whole way from the reactants to the products, any desorption included, in eV", "methods_and_checks": ["Plane-wave PAW DFT on slabs in the DFT code, with no zero-point terms. A learned potential proposed the structures, r²SCAN+rVV10 converged them, and any other method is a single point on those. This sort of step missed our check against measurements. Against 6 measured barriers to the desorption of H₂ from Si, Ge and diamond, and of HCl and HBr from Ge, with zero-point terms added and the lowest of our mechanisms for each, r²SCAN+rVV10 was off by 0.33 eV on average (15% of their mean size), and too high in 4. On the same structures the error was 0.34 eV (15%) in HSE06-D3(BJ), 0.43 eV (19%) in rev-vdW-DF2, 0.49 eV (21%) in RPBE. Of 8 differences over 0.3 eV between those cases, r²SCAN+rVV10 had the right sign in 8, and was off by 0.63 eV (39%) on average. Most of the references rest on desorption peaks with an assumed prefactor, and are uncertain by about 15%. The largest misses, on diamond, are each for one mechanism. RPBE has no dispersion term, so can put a state that dispersion binds, as it does a large adsorbed molecule, far too high. The methods' agreement is therefore also counted without it."], "members": [{"member": "Ge, at neighbouring atoms of two dimers in one row (Ge–H and Ge–H)", "r²SCAN+rVV10": 1.63, "HSE06-D3(BJ)": 1.7, "rev-vdW-DF2": 1.32, "RPBE": 1.38}, {"member": "Si, at neighbouring atoms of two dimers in one row (Si–H and Si–H)", "note": "Its own record lists a doubt. In one of its states a bare dimer is flat, and the methods disagree on what that costs.", "r²SCAN+rVV10": 2.27, "HSE06-D3(BJ)": 2.23, "rev-vdW-DF2": 2.0, "RPBE": 2.05}], "agreement": {"margin": 0.03, "all methods but RPBE": {"on_each_member's_sign": {"agree": 2, "disagree": 0}, "on_each_pair's_order": {"agree": 1, "disagree": 0}}, "all methods": {"on_each_member's_sign": {"agree": 2, "disagree": 0}, "on_each_pair's_order": {"agree": 1, "disagree": 0}}, "HSE06-D3(BJ) against r²SCAN+rVV10": {"on_each_member's_sign": {"agree": 2, "disagree": 0}, "on_each_pair's_order": {"agree": 1, "disagree": 0}, "mean_difference": 0.015, "mean_absolute_difference_as_percent_of_the_mean_size": 2.8, "mean_absolute_difference_in_changes_between_members_as_percent_of_their_mean_size": 17.2}, "rev-vdW-DF2 against r²SCAN+rVV10": {"on_each_member's_sign": {"agree": 2, "disagree": 0}, "on_each_pair's_order": {"agree": 1, "disagree": 0}, "mean_difference": -0.29, "mean_absolute_difference_as_percent_of_the_mean_size": 14.9, "mean_absolute_difference_in_changes_between_members_as_percent_of_their_mean_size": 6.2}, "RPBE against r²SCAN+rVV10": {"on_each_member's_sign": {"agree": 2, "disagree": 0}, "on_each_pair's_order": {"agree": 1, "disagree": 0}, "mean_difference": -0.235, "mean_absolute_difference_as_percent_of_the_mean_size": 12.1, "mean_absolute_difference_in_changes_between_members_as_percent_of_their_mean_size": 4.7}}}, {"quantity": "the reaction energy, in eV", "methods_and_checks": ["Plane-wave PAW DFT on slabs in the DFT code, with no zero-point terms. A learned potential proposed the structures, r²SCAN+rVV10 converged them, and any other method is a single point on those. This sort of step missed our check against measurements. Against 6 measured barriers to the desorption of H₂ from Si, Ge and diamond, and of HCl and HBr from Ge, with zero-point terms added and the lowest of our mechanisms for each, r²SCAN+rVV10 was off by 0.33 eV on average (15% of their mean size), and too high in 4. On the same structures the error was 0.34 eV (15%) in HSE06-D3(BJ), 0.43 eV (19%) in rev-vdW-DF2, 0.49 eV (21%) in RPBE. Of 8 differences over 0.3 eV between those cases, r²SCAN+rVV10 had the right sign in 8, and was off by 0.63 eV (39%) on average. Most of the references rest on desorption peaks with an assumed prefactor, and are uncertain by about 15%. The largest misses, on diamond, are each for one mechanism. RPBE has no dispersion term, so can put a state that dispersion binds, as it does a large adsorbed molecule, far too high. The methods' agreement is therefore also counted without it."], "members": [{"member": "Ge, at neighbouring atoms of two dimers in one row (Ge–H and Ge–H)", "r²SCAN+rVV10": 1.31, "HSE06-D3(BJ)": 1.3, "rev-vdW-DF2": 0.88, "RPBE": 0.76}, {"member": "Si, at neighbouring atoms of two dimers in one row (Si–H and Si–H)", "note": "Its own record lists a doubt. In one of its states a bare dimer is flat, and the methods disagree on what that costs.", "r²SCAN+rVV10": 2.13, "HSE06-D3(BJ)": 2.1, "rev-vdW-DF2": 1.86, "RPBE": 1.74}], "agreement": {"margin": 0.03, "all methods but RPBE": {"on_each_member's_sign": {"agree": 2, "disagree": 0}, "on_each_pair's_order": {"agree": 1, "disagree": 0}}, "all methods": {"on_each_member's_sign": {"agree": 2, "disagree": 0}, "on_each_pair's_order": {"agree": 1, "disagree": 0}}, "HSE06-D3(BJ) against r²SCAN+rVV10": {"on_each_member's_sign": {"agree": 2, "disagree": 0}, "on_each_pair's_order": {"agree": 1, "disagree": 0}, "mean_difference": -0.02, "mean_absolute_difference_as_percent_of_the_mean_size": 1.2, "mean_absolute_difference_in_changes_between_members_as_percent_of_their_mean_size": 2.4}, "rev-vdW-DF2 against r²SCAN+rVV10": {"on_each_member's_sign": {"agree": 2, "disagree": 0}, "on_each_pair's_order": {"agree": 1, "disagree": 0}, "mean_difference": -0.35, "mean_absolute_difference_as_percent_of_the_mean_size": 20.3, "mean_absolute_difference_in_changes_between_members_as_percent_of_their_mean_size": 19.5}, "RPBE against r²SCAN+rVV10": {"on_each_member's_sign": {"agree": 2, "disagree": 0}, "on_each_pair's_order": {"agree": 1, "disagree": 0}, "mean_difference": -0.47, "mean_absolute_difference_as_percent_of_the_mean_size": 27.3, "mean_absolute_difference_in_changes_between_members_as_percent_of_their_mean_size": 19.5}}}]}